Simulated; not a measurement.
{"formula": "La2ScTaO7", "space_group": "Imma", "property": "Seebeck coefficient against doping and temperature", "of": {"carriers": "electrons"}, "method": {"name": "Boltzmann equation at a constant relaxation time, on HSE06's bands with spin–orbit coupling, as our own script fitted them to its levels and r²SCAN's", "program": "The DFT code and BoltzTraP2 26.3.1", "known_error": "In our only tests with gaps over 1 eV in r²SCAN, on three oxides and TiCoSb, whose gaps reach 2.2 eV, it fell short of all 14 measured coefficients, typically by a third."}, "notes": ["BoltzTraP2 interpolated the bands from 109 k-points that symmetry leaves distinct, and misses further points near the edges by about 1 meV.", "Each mass is that of one parabolic band with as many electrons and the same conductivity or Seebeck coefficient.", "The values without an axis are for grains of all orientations side by side.", "While one sign of carrier conducts, the coefficient depends on how the relaxation time changes with energy, and not on its length. The second set of values has scattering in proportion to the density of states, which in doped crystals missed measurements by more, nearly always falling short, and sometimes had the wrong sign.", "The highest power factor is sought among the dopings of 10¹⁷ to 10²¹ per cm³ that give the coefficient the carriers' own sign, and leave the Fermi level within 0.5 eV of the gap.", "Doping only moves the Fermi level in the static crystal's bands, which is crude at 10²¹ per cm³. Phonon drag and polarons are left out, and whether the crystal can be so doped or so heated isn't calculated.", "The remaining notes are on the crystal's structure and ground state.", "In a wide-gap oxide of Ti, V, Nb, Ta, Mo or W, the gap in r²SCAN is typically 0 to 15% below the measured edge of absorption, by our tests."], "structure": {"cell": {"a": 7.511, "b": 7.59, "c": 10.667}, "sites": [["La", "4a", 0, 0, 0], ["La", "4c", 0.25, 0.25, 0.25], ["Sc", "4d", 0.25, 0.25, 0.75], ["Ta", "4b", 0, 0, 0.5], ["O", "4e", 0, 0.25, 0.1281], ["O", "4e", 0, 0.25, 0.4371], ["O", "4e", 0, 0.25, 0.8415], ["O", "16j", 0.1931, 0.0375, 0.624]], "relaxed_in": "r²SCAN", "starting_structure": "a guess, made by putting other elements into another crystal's structure, and relaxing or resizing it with learned potentials"}, "values": {"net_doping_per_cm3": [1e+18, 1e+19, 1e+20, 1e+21], "seebeck_coefficient_microvolt_per_K": {"300 K": [-605, -408, -225, -62], "600 K": [-691, -492, -296, -108], "900 K": [-729, -530, -333, -138]}, "seebeck_coefficient_with_scattering_by_density_of_states_microvolt_per_K": {"300 K": [-500, -306, -141, -40], "600 K": [-626, -428, -238, -72], "900 K": [-679, -481, -285, -98]}, "seebeck_coefficient_by_axis_microvolt_per_K": {"a": {"300 K": [-599, -403, -222, -57], "600 K": [-684, -486, -289, -98], "900 K": [-720, -522, -324, -127]}, "b": {"300 K": [-609, -413, -228, -66], "600 K": [-696, -498, -302, -115], "900 K": [-735, -537, -339, -145]}, "c": {"300 K": [-594, -397, -215, -48], "600 K": [-674, -476, -279, -87], "900 K": [-709, -511, -313, -116]}}, "conductivity_over_relaxation_time_1e18_per_ohm_m_s": {"300 K": [0.02, 0.2, 1.9, 15], "600 K": [0.016, 0.16, 1.6, 13], "900 K": [0.013, 0.13, 1.3, 11]}, "conductivity_over_relaxation_time_by_axis_1e18_per_ohm_m_s": {"a": {"300 K": [0.0063, 0.062, 0.59, 4.6], "600 K": [0.0049, 0.049, 0.47, 3.8], "900 K": [0.0038, 0.038, 0.37, 3.0]}, "b": {"300 K": [0.04, 0.4, 3.8, 32], "600 K": [0.034, 0.33, 3.3, 28], "900 K": [0.028, 0.28, 2.7, 24]}, "c": {"300 K": [0.013, 0.13, 1.2, 8.5], "600 K": [0.0095, 0.095, 0.92, 6.8], "900 K": [0.007, 0.07, 0.68, 5.3]}}, "fermi_level_above_the_conduction_band_bottom_eV": {"300 K": [-0.11, -0.05, 0.02, 0.14], "600 K": [-0.29, -0.17, -0.04, 0.12], "900 K": [-0.49, -0.31, -0.13, 0.08]}, "conductivity_mass_in_electron_masses": {"300 K": [1.4, 1.4, 1.5, 1.9], "600 K": [1.8, 1.8, 1.8, 2.2], "900 K": [2.2, 2.2, 2.2, 2.6]}, "seebeck_mass_in_electron_masses": {"300 K": [2.4, 2.4, 2.6, 2.1], "600 K": [2.3, 2.3, 2.3, 2.0], "900 K": [2.1, 2.1, 2.0, 1.8]}, "highest_power_factor_over_relaxation_time_1e10_W_per_m_K2_s": {"300 K": 11, "600 K": 19, "900 K": 22}, "doping_at_that_power_factor_per_cm3": {"300 K": 3e+20, "600 K": 4e+20, "900 K": 6e+20}, "seebeck_coefficient_at_that_power_factor_microvolt_per_K": {"300 K": -155, "600 K": -178, "900 K": -186}, "gap_of_these_bands_eV": 4.99}, "ground_state": {"method": "r²SCAN", "program": "dft", "energy_above_hull_meV_per_atom": 0, "magnetic_order": "none"}, "notes_on_the_results": {"notes": ["The bands are r²SCAN's, corrected by a fit to HSE06's own levels at 36 k-points. Near the edges the fit misses a point that is left out of it by about 4 meV, on average.", "The bands have a gap of 4.99 eV, against a gap of 3.89 eV in r²SCAN with spin–orbit coupling. HSE06 places f bands only roughly, so these results would be unreliable if the narrow f bands of La lay near a band edge, which this calculation doesn't tell.", "Within 0.3 eV of their bottom, the conduction bands have minima at Γ (one valley) and at Γ (one valley, 0.16 eV higher)."]}, "run_times": {"this_property": ["r²SCAN+SOC single point with band energies, 7 runs (22 atoms, 3×3×3 k-mesh): from 12 s (bands at 4 k-points) to 37 s (bands at 49 k-points) on 16 vCPUs (AMD EPYC), summing to 2.5 min.", "Gaussian-process model of a hybrid's correction to the bands, 3 runs: 1 to 2 s each on 4 vCPUs (Intel Xeon), summing to 5 s.", "HSE06+SOC single point with band energies, 3 runs (22 atoms, 16 k-points, light settings): from 71 s (bands at 9 k-points) to 80 s (bands at 12 k-points) on 32 vCPUs (AMD EPYC), summing to 3.8 min.", "BoltzTraP2, band interpolation and Boltzmann transport (22 atoms, 18 bands, 109 irreducible k-points): 5 s on 4 vCPUs (Intel Xeon).", "BoltzTraP2, band interpolation and search for valleys (22 atoms, 18 bands, 109 irreducible k-points): 2 s on 4 vCPUs (Intel Xeon).", "Together these used 2.7 vCPU-hours."]}}